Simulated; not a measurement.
{"formula": "Pb2PoS", "space_group": "R-3m", "property": "Bader charges", "method": {"name": "r²SCAN+rVV10, with Bader's analysis of the density", "program": "our DFT code", "known_error": "In our tests on over 100 crystals, our DFT code's and VASP's mean charges of an element differed by 0.01 e in the median, and by about 0.3 e at most, in perchlorates, where our DFT code's match a calculation with all the electrons."}, "notes": ["A Bader charge is not an oxidation state: in a salt it's usually smaller, and in an alloy it also counts how the atoms share the space.", "Our own script averages the atoms' charges, and gives any maximum of the density on a bond between two like atoms of a non-metal or metalloid to those atoms.", "The values leave out spin–orbit coupling.", "The remaining notes are on the crystal's structure and ground state.", "Nearly all the compounds of Po from which the hull is built are copies of like elements' compounds, so a missing competing phase is likelier than usual.", "Without spin–orbit coupling, the gap in r²SCAN+rVV10 of a compound of Pb, Bi or Po can be far wider than the real one, as it is in PbTe and Bi₂Te₃.", "With spin–orbit coupling a gap in r²SCAN+rVV10 is usually too narrow, so it needn't be nearer the real one than the gap without."], "structure": {"cell": {"a": 4.443, "c": 21.683}, "sites": [["Pb", "6c", 0, 0, 0.2392], ["Po", "3a", 0, 0, 0], ["S", "3b", 0, 0, 0.5]], "relaxed_in": "r²SCAN+rVV10", "starting_structure": "a guess, made by putting other elements into another crystal's structure, with its cell estimated from like compounds, by learned potentials and a fit to DFT's volumes"}, "values": {"mean_charges_e": {"Pb": 0.84, "Po": -0.65, "S": -1.03}, "mean_basin_volumes_Å3": {"Pb": 26.7, "Po": 41.5, "S": 28.8}}, "ground_state": {"method": "r²SCAN+rVV10", "program": "our DFT code", "energy_above_hull_meV_per_atom": 39, "magnetic_order": "none"}, "run_times": {"this_property": ["Our DFT code, r²SCAN+rVV10 single point with Bader charges (4 atoms, 338 k-points): 15 s on 4 vCPUs (Intel Xeon)."]}}